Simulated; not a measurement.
{"formula": "YMn6Ga2Sn4", "space_group": "P6/mmm", "property": "Mössbauer parameters", "of": {"nucleus": "119Sn"}, "method": {"name": "r²SCAN", "program": "dft", "known_error": "In our tests its isomer shifts missed 27 measured ones by 0.12 mm/s on average, and its splittings were typically a quarter off, and too large for tin(II)."}, "notes": ["The parameters are for atoms at rest. Velocities are for the γ ray of 23.87 keV. The splitting has the sign of eQVzz, for the excited level's tabulated quadrupole moment Q of −132 mb (Stone, IAEA, INDC(NDS)-0833, 2021). A site's number counts its element's sites in the structure's order.", "The hyperfine field rests on the calculated magnetic order, leaves out its orbital and dipolar parts, and isn't given as a value. At Sb in Pd₂MnSb it was 15% too large (Phys. Rev. C 13, OSTI 7362589).", "The isomer shift is against CaSnO₃ or SnO₂, from the density at the nucleus by a straight line that is fitted to the measured shifts of 27 sites. How well it ranks similar crystals hasn't been tested.", "Spin–orbit coupling is left out, which can move the gradients at and beside Sn. In our tests it moved some heavy elements' by next to nothing, and Bi's in Bi₂Se₃ by over half.", "The gradients are those of the magnetic state, whose order, uneven filling of the orbitals or slight distortion can give a site a gradient or an asymmetry that the structure's symmetry forbids.", "The remaining notes are on the crystal's structure and ground state.", "r²SCAN puts grey tin, the reference for Sn, about 0.1 eV per atom too far below white tin, the metal (against the real difference in Mehl et al., arXiv:2010.07168). So a metal's formation energy can be about 0.1 eV too high for each Sn atom, as our fit to measured intermetallics also finds, with a wide scatter. That changes its energy above the hull only where elemental Sn is a competing phase.", "r²SCAN can give a metal moments that are too large, or that the real one lacks, and can choose the wrong order.", "r²SCAN's large moments on Mn made several metals' volumes over 5% too large in our tests."], "caution": "The crystal's structure or ground state is in some doubt; see the notes after the results.", "values": {"sites": {"Sn1": {"isomer_shift_mm_per_s": 2.08, "quadrupole_splitting_mm_per_s": 1.44, "Vzz_1e21_V_per_m2": -17.4, "asymmetry": 0, "Vzz_axis": "along c", "contact_hyperfine_field_T": null}, "Sn2": {"isomer_shift_mm_per_s": 1.97, "quadrupole_splitting_mm_per_s": 0.39, "Vzz_1e21_V_per_m2": -4.68, "asymmetry": 0, "Vzz_axis": "along c (along its bonds to Sn and Y)", "contact_hyperfine_field_T": null}}, "mean_isomer_shift_mm_per_s": 2.03}, "structure": {"cell": {"a": 5.582, "c": 8.936}, "sites": [["Y", "1a", 0, 0, 0], ["Mn", "6i", 0.5, 0, 0.2311], ["Ga", "2c", "1/3", "2/3", 0], ["Sn", "2d", "1/3", "2/3", 0.5], ["Sn", "2e", 0, 0, 0.3358]], "relaxed_in": "r²SCAN", "starting_structure": "a guess, made by putting other elements into another crystal's structure, and relaxing or resizing it with learned potentials"}, "ground_state": {"method": "r²SCAN", "program": "dft", "energy_above_hull_meV_per_atom": 16, "magnetic_order": "ferromagnetic", "kind_of_order_is_decided_in_this_method": false}, "notes_on_the_results": {"notes": ["At Sn1 the calculation gives a contact hyperfine field of +5.6 T, counted as positive along the crystal's net spin moment.", "At Sn2 the calculation gives a contact hyperfine field of +8.8 T, counted as positive along the crystal's net spin moment.", "By Löwdin's projections, Sn1's valence shell holds 1.57 s and 2.91 p electrons, of which the p orbital along the axis of Vzz holds 1.18 electrons, and the two across it 0.86 each on average; Sn2's valence shell holds 1.51 s and 3.06 p electrons, of which the p orbital along the axis of Vzz holds 0.99 electrons, and the two across it 1.03 each on average. These counts move charge from anions to cations, so they compare only between sites with like neighbours, and to about 0.03 electron. In our tests such counts followed large changes of a gradient, but not always those of about 10%. In a few test crystals an s electron was worth about +3.6 mm/s of shift, and a p electron −0.4.", "The remaining notes are on the crystal's structure and ground state.", "The magnetic order is undecided, since the lowest states are too close to rank with confidence."]}, "run_times": {"this_property": ["r²SCAN single point with electric field gradients, 2 runs (13 atoms, spin-polarised): 25 s (486 k-points) and 36 s (1,008 k-points) on 16 vCPUs (AMD EPYC).", "r²SCAN single point (13 atoms, 600 k-points, spin-polarised): 33 s on 16 vCPUs (AMD EPYC).", "Together these used 25 vCPU-minutes."]}}